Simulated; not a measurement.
{"formula": "AgAu10Ga2", "space_group": "Fmmm", "property": "electric field gradients and quadrupole couplings", "method": {"name": "r²SCAN", "program": "dft", "known_error": "These runs use's own PAW data, which differ from the ground state's."}, "notes": ["The gradients are for atoms at rest. Vzz is the tensor's principal value of largest size. A coupling is the size of eQVzz/h, for the isotope's tabulated quadrupole moment Q (Stone, IAEA, INDC(NDS)-0833, 2021). A site's number counts its element's sites in the structure's order.", "Spin–orbit coupling is left out, which can move the gradients at and beside Au. In our tests it moved some heavy elements' by next to nothing, and Bi's in Bi₂Se₃ by over half."], "caution": "Some of these results are doubtful; see the notes after them.", "values": {"sites": {"Ag": {"Vzz_1e21_V_per_m2": 7.22, "asymmetry": 0.36}, "Au1": {"Vzz_1e21_V_per_m2": 13.7, "asymmetry": 0.04, "Vzz_axis": "at 83° to its shortest bond (to Au)", "isotope": "197Au", "quadrupole_coupling_size_MHz": 181, "highest_NQR_line_MHz": 90.6}, "Au2": {"Vzz_1e21_V_per_m2": 15.5, "asymmetry": 0.26, "Vzz_axis": "at 84° to its shortest bond (to Ga)", "isotope": "197Au", "quadrupole_coupling_size_MHz": 205, "highest_NQR_line_MHz": 104}, "Au3": {"Vzz_1e21_V_per_m2": 12.8, "asymmetry": 0.07, "Vzz_axis": "towards a neighbouring Ag", "isotope": "197Au", "quadrupole_coupling_size_MHz": 169, "highest_NQR_line_MHz": 84.4}, "Ga": {"Vzz_1e21_V_per_m2": 3.04, "asymmetry": 0.58, "isotope": "69Ga", "quadrupole_coupling_size_MHz": 12.6, "highest_NQR_line_MHz": 6.63}}}, "structure": {"cell": {"a": 5.624, "b": 12.151, "c": 14.406}, "sites": [["Ag", "4a", 0, 0, 0], ["Au", "8e", 0.25, 0.25, 0], ["Au", "16m", 0, 0.1257, 0.3627], ["Au", "16m", 0, 0.1418, 0.1504], ["Ga", "8d", 0.25, 0, 0.25]], "relaxed_in": "r²SCAN", "starting_structure": "a calculated one from the Alexandria database"}, "ground_state": {"method": "r²SCAN", "program": "dft", "energy_above_hull_meV_per_atom": 79, "magnetic_order": "none"}, "notes_on_the_results": {"notes": ["At Au1, a coarser mesh of k-points changes the gradient by 9%.", "By Löwdin's projections in the DFT code, Au1's d orbitals hold 9.75 electrons, and dxy + dx²−y² − (dxz + dyz)/2 − dz² is −0.04, with z along the axis of Vzz; Au2's d orbitals hold 9.72 electrons, and dxy + dx²−y² − (dxz + dyz)/2 − dz² is −0.10, with z along the axis of Vzz; Au3's d orbitals hold 9.72 electrons, and dxy + dx²−y² − (dxz + dyz)/2 − dz² is −0.08, with z along the axis of Vzz. These counts move charge from anions to cations, so they compare only between sites with like neighbours, and to about 0.03 electron. A positive imbalance makes Vzz more positive, but uneven p orbitals, which aren't counted, often outweigh it.", "The gradient at Au1, Au2 and Au3 is less sure than the known error says. Those of linear gold(I) were 11 to 38% too small, and those of square-planar gold(III) up to 1.9 mm/s off, most of all where the measured one is near zero.", "At Ag and Ga, a coarser mesh of k-points may change the gradient by up to a quarter, or by 0.04 × 10²¹ V/m² where it is small."]}, "run_times": {"this_property": ["r²SCAN single point with electric field gradients (13 atoms, 864 k-points): 3.3 min on 4 vCPUs (Intel Xeon).", "r²SCAN single point with electric field gradients on a coarser k-mesh as a check (13 atoms, 384 k-points): 53 s on 4 vCPUs (Intel Xeon).", "r²SCAN single point (13 atoms, 384 k-points): 15 s on 16 vCPUs (AMD EPYC).", "Together these used 21 vCPU-minutes."]}}